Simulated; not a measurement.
{"fragment": "CH2CHCCH", "formula": "C4H4", "face": "Ni₂Al₃(10-11)", "about": "Part of a network of reactions for the thermal atomic layer deposition of Ni2Al3 on itself. The slab was cut from the crystal at rev-vdW-DF2's lattice (a = 4.023, c = 4.895 Å), and is 8.5 Å thick, with its lowest 56% of atoms held and Al outermost. In rev-vdW-DF2 it had the lowest surface energy of 27 endings of 9 low-index faces that aren't polar, each in its smallest cell, at chemical potentials midway between those of the film's equilibria with its two neighbouring solids. In rev-vdW-DF2's tests of this slab with Cl, CO and an adatom, a finer k-mesh than the energies' moved an energy of adsorption by up to 0.01 eV (0.9%), a wider cell (where the site was the same) by 0.01 eV (0.9%), and more held layers by 0.04 eV (2.9%), where the percentages are of those energies' mean size.", "method": "Plane-wave PAW DFT. rev-vdW-DF2 made the structures and vibrations, from starts that learned potentials proposed, and r²SCAN+rVV10, optB88-vdW and RPBE are single points on those structures. optB88-vdW is close kin to rev-vdW-DF2, so their agreement shows little, and RPBE has no dispersion, so it binds large fragments too weakly. A star marks what is adsorbed. Each fragment is alone in its cell on a clean face, where a film that grows is crowded and rough. Energies are electronic, with no zero-point energy unless they say so. The slab is Al60Ni30, with its lowest 50 atoms held, in a cell of 1.21 nm² by 25 Å, with a dipole correction. Its k-mesh is 2×2 shifted for structures and 3×3 for energies, which are extrapolated from a Gaussian smearing of 0.2 eV. Each energy had a search for lower electronic states. rev-vdW-DF2's also tested for a magnet, and the other methods have spin only where it found one. Free molecules and solids were relaxed in rev-vdW-DF2 too, in cells and meshes of their own, and each method has one cutoff for them and the slab. Atoms count as bonded within 1.22 times the sum of their covalent radii plus 0.1 Å, and hollows of different stacking aren't told apart. Wavenumbers are with the slab held still, so by the reduced mass the stretch of a bond to one of its atoms is too low, by up to about half where that atom is much the lighter.", "search": "The learned potential PET-MAD relaxed 112 starts, which were made by docking it at random sites. It then tried 64 changes to the lowest. Another learned potential relaxed 144 more starts. DFT relaxed 4 of the proposed structures. Its state came from none of those searches' starts, but from a second search or a saddle's descent.", "known_errors": ["Against 9 binding energies of H, O and small molecules on Ru, Rh and Ir, derived from measurements, the mean absolute error was 0.33 eV (29% of the mean size) in rev-vdW-DF2, 0.49 (43%) in r²SCAN+rVV10, 0.33 (29%) in optB88-vdW and 0.29 (25%) in RPBE. In rev-vdW-DF2, all of them were too strong. RPBE's error is mostly that of NH₃ and two alkanes, which it binds too weakly or not at all. In rev-vdW-DF2, 7 differences between them of over 0.2 eV (0.61 on average) were 25% off, and 100% had the right sign. So rev-vdW-DF2 missed our pass mark (0.2 eV and 25%, with differences under 50% off and 85% right in sign). Trends between faces are barely tested. No measured case had a halogen, a precursor or a large ligand, or was on Mo or a compound.", "A random 75 early fragments were searched again, about three times as hard and from another seed. In rev-vdW-DF2 that found a state over 0.1 eV lower (3% of a mean formation energy) in 6 of them, by at most 0.8 eV. The larger ones among them had had about 50 to 65 starts on PET-MAD, where later ones have 112."], "first_starts_that_became_something_else_on_PET-MAD": {"cyclo[C(CH)CH2CH]*": 1}, "adsorption_energy_eV": {"reaction": "CH2CHCCH(g) → CH2CHCCH*", "rev-vdW-DF2": -3.63, "r²SCAN+rVV10": -3.93, "optB88-vdW": -3.65, "RPBE": -2.66, "range": "1.27 eV, 37% of their mean size (0.30 eV without RPBE)", "signs": "agree"}, "formation_energy_eV": {"reaction": "4 CH4(g) → CH2CHCCH* + 6 H2(g)", "rev-vdW-DF2": 3.27, "r²SCAN+rVV10": 3.7, "optB88-vdW": 3.15, "RPBE": 4.46, "range": "1.31 eV, 36% of their mean size (0.55 eV without RPBE)", "signs": "agree"}, "desorption": {"about": "Whole, by detailed balance with an ideal gas, assuming that every collision sticks with no barrier, on 15 sites a nm². It may react sooner. The adsorbate's atoms vibrate harmonically on a rigid slab, with imaginary modes and those under 50 cm⁻¹ raised to that, which understates the entropy of what is loosely bound.", "°C": [200, 300, 400], "rev-vdW-DF2_zero_point_change_on_adsorbing_eV": 0.02, "free_energy_of_adsorption_at_10_Pa_eV": {"rev-vdW-DF2": [-2.18, -1.87, -1.57], "r²SCAN+rVV10": [-2.47, -2.17, -1.86], "optB88-vdW": [-2.19, -1.89, -1.58], "RPBE": [-1.2, -0.9, -0.59]}, "log10_rate_constant_per_s": {"rev-vdW-DF2": [-19.1, -12.4, -7.7], "r²SCAN+rVV10": [-22.3, -15.1, -10.0], "optB88-vdW": [-19.3, -12.6, -7.9], "RPBE": [-8.8, -3.9, -0.5], "range": [13.5, 11.2, 9.5], "range_without_RPBE": [3.2, 2.7, 2.3]}}, "in_rev-vdW-DF2": {"bonded": "C to 2 Al (×2); C to 1 Al (×2)", "bonds_to_the_slab_Å": {"C1–Al(s)": [2.01, 2.1], "C3–Al(s)": [2.03, 2.11], "C4–Al(s)": [2.24], "C6–Al(s)": [2.11]}, "own_bonds_Å": {"C1–H2": 1.11, "C1–C3": 1.48, "C3–C4": 1.41, "C4–H5": 1.1, "C4–C6": 1.5, "C6–H7": 1.11, "C6–H8": 1.1}, "bader_charge_e": -2.99, "bader_charges_e": {"C1": -1.24, "H2": 0.01, "C3": -0.92, "C4": -0.27, "H5": 0.01, "C6": -0.58, "H7": -0.01, "H8": 0.0}, "work_function_eV": {"clean": 3.87, "with_it": 3.88}, "largest_move_of_a_slab_atom_Å": 0.55, "wavenumbers_cm-1": "146 206 305 339 374 401 458 505 576 613 647 799 929 977 1024 1079 1130 1237 1367 1390 2889 2893 2934 2990", "poses_and_their_eV_above_it_on_the_structures_mesh": [["C to 2 Al (×2); C to 1 Al (×2)", 0.0], ["C to 2 Al (×2); C to 1 Al (×2)", 0.11], ["C to 2 Al (×2); C to 1 Al (×2)", 0.17], ["C to 2 Al (×2); C to 1 Al (×2)", 0.48]], "structure_Å": "C1 0.00 0.00 1.39; H2 -0.41 0.42 2.34; C3 0.41 -1.42 1.42; C4 -0.28 -2.45 2.10; H5 -1.12 -2.15 2.75; C6 0.10 -3.91 2.14; H7 1.16 -4.04 2.40; H8 -0.51 -4.43 2.89; Al(s) -1.54 0.46 0.04; Al(s) 1.11 1.11 0.14; Al(s) 1.87 -1.72 0.05; Al(s) -0.86 -2.26 -0.05; Al(s) -0.11 -4.94 0.31"}, "run_times": ["a search for a fragment's poses with the learned potential PET-MAD (98 atoms): 700 s on 16 vCPUs (Intel Xeon).", "relaxations with a learned potential, and not DFT (98 atoms): 9 s on one shared H100.", "rev-vdW-DF2 relaxation of a slab, 5 runs (90 to 98 atoms): 29 to 209 s each on 16 vCPUs (AMD EPYC, Intel Xeon).", "rev-vdW-DF2 single point on a slab, with a search for lower electronic states, 3 runs (90 to 98 atoms): 43 to 650 s each on 16 vCPUs (AMD EPYC, Intel Xeon).", "r²SCAN+rVV10 single point on a slab, with a search for lower electronic states, 2 runs (90 to 98 atoms): 135 to 343 s each on 16 vCPUs (AMD EPYC, Intel Xeon).", "optB88-vdW single point on a slab, with a search for lower electronic states, 2 runs (90 to 98 atoms): 32 to 101 s each on 16 vCPUs (AMD EPYC, Intel Xeon).", "RPBE single point on a slab, with a search for lower electronic states, 2 runs (90 to 98 atoms): 42 to 94 s each on 16 vCPUs (AMD EPYC, Intel Xeon).", "rev-vdW-DF2 force constants of an adsorbate by finite differences in the DFT code, 2 runs (98 atoms): 345 to 356 s each on 16 vCPUs (AMD EPYC)."]}